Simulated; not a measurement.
{"formula": "AgSiBO4", "space_group": "I-4", "property": "Raman spectrum", "method": {"name": "harmonic modes at Γ, from force constants, Born charges and Raman tensors by perturbation theory in r²SCAN, with Placzek's formula for a powder's areas at 532 nm and 300 K, off resonance", "program": "The DFT code, with our own scripts for the modes, their symmetries and their areas", "known_error": "In our tests on 40 insulators, half of 110 measured Raman lines were met within 1.4%, and nine in ten within 7%; the line of largest area was the one that is measured strongest in 8 of 10 crystals (whose spectra we took from memory), and no efficiency was set against a measured one."}, "notes": ["Strongest means of largest area. Widths aren't calculated, and a narrow line may stand taller.", "Only a few kinds of bond are examined in naming a mode's motion, so it may also stretch others.", "Stability away from Γ wasn't calculated.", "The remaining notes are on the crystal's structure and ground state.", "r²SCAN puts Cu's and Ag's filled d levels too high, so such a compound's gap is typically 0.8 to 1.5 eV too narrow, and can close."], "structure": {"cell": {"a": 4.757, "c": 6.935}, "sites": [["Ag", "2a", 0, 0, 0], ["Si", "2b", 0, 0, 0.5], ["B", "2c", 0, 0.5, 0.25], ["O", "8g", 0.1022, 0.2649, 0.3692]], "relaxed_in": "r²SCAN", "starting_structure": "a calculated one from the Alexandria database"}, "values": {"lines_allowed_by_symmetry": 13, "strongest_line_cm-1": 391, "strongest_line_percent_of_area": 39, "strongest_line_efficiency_1e-9_per_cm_per_sr": 29, "total_efficiency_1e-9_per_cm_per_sr": 75, "lines": [{"frequency_cm-1": 116, "symmetry": "B", "area_percent_of_strongest": 19, "kinetic_energy_and_motion": "Ag 49%, O 32%"}, {"frequency_cm-1": 125, "symmetry": "E", "area_percent_of_strongest": 23, "kinetic_energy_and_motion": "O 53%, Ag 36%"}, {"frequency_cm-1": 229, "symmetry": "E", "area_percent_of_strongest": 8, "kinetic_energy_and_motion": "O 77%"}, {"frequency_cm-1": 391, "symmetry": "A", "area_percent_of_strongest": 100, "kinetic_energy_and_motion": "O 100%"}, {"frequency_cm-1": 431, "symmetry": "A", "area_percent_of_strongest": 32, "kinetic_energy_and_motion": "O 100%"}, {"frequency_cm-1": 495, "symmetry": "B", "area_percent_of_strongest": 6, "kinetic_energy_and_motion": "O 69%, Si 29%"}, {"frequency_cm-1": 526, "symmetry": "B", "area_percent_of_strongest": 5, "kinetic_energy_and_motion": "O 93%"}, {"frequency_cm-1": 558, "symmetry": "E", "area_percent_of_strongest": 3, "kinetic_energy_and_motion": "O 60%, Si 34%"}, {"frequency_cm-1": 842, "symmetry": "B", "area_percent_of_strongest": 7, "kinetic_energy_and_motion": "B 75%, Si 21%; stretches B–O"}, {"frequency_cm-1": 858, "symmetry": "E", "area_percent_of_strongest": 7, "kinetic_energy_and_motion": "B 73%, Si 19%; stretches B–O"}, {"frequency_cm-1": 948, "symmetry": "B", "area_percent_of_strongest": 1, "kinetic_energy_and_motion": "O 72%, Si 17%; stretches B–O"}, {"frequency_cm-1": 967, "symmetry": "E", "area_percent_of_strongest": 1, "kinetic_energy_and_motion": "O 72%, Si 17%; stretches B–O"}, {"frequency_cm-1": 1057, "symmetry": "A", "area_percent_of_strongest": 45, "kinetic_energy_and_motion": "O 100%"}], "optical_modes_by_where_symmetry_allows_them": {"Raman": "3A", "Raman and infrared": "5B + 5E"}, "mean_electronic_permittivity": 3.02}, "ground_state": {"method": "r²SCAN", "program": "dft", "energy_above_hull_meV_per_atom": 40, "magnetic_order": "none"}, "notes_on_the_results": {"notes": ["In the vibration at 391 cm⁻¹, with the largest move of an atom taken as 0.1 Å, the first-order changes of length include +0.03 Å for B–O (1.47 Å long), +0.03 Å for Si–O (1.63 Å long) and −0.05 Å for Ag–O (2.38 Å long).", "Polar modes are given at their transverse frequencies, with only the Raman area that is scattered within about 15 cm⁻¹ of those. Their longitudinal and oblique waves scatter at other frequencies, up to 1137 cm⁻¹, and are left out of the lines, the total and the shares."]}, "run_times": {"this_property": ["r²SCAN DFPT Γ-point phonons, permittivity and Born charges with their ground state (7 atoms, 5×5×5 k-mesh, further k-points of its own for the field's response): 20 s on 16 vCPUs (Intel Xeon).", "r²SCAN DFPT Raman tensors and χ⁽²⁾ with their ground state (7 atoms, 4×4×4 k-mesh, 5×5×5 k-mesh for the density and further k-points of its own for the field's response): 13 s on 16 vCPUs (AMD EPYC).", "Together these used 8.8 vCPU-minutes."]}}